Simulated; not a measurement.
{"material": "amorphous Zr₀.₆Si₀.₄O₁.₇₁N₀.₁₉ on 4H-SiC", "family": "amorphous insulators on GaN and silicon carbide", "design": {"channel": "4H-SiC", "host": "Zr", "guest": "Si", "share": 0.4, "nitrogen": 0.1}, "what": "one cell of amorphous Zr₀.₆Si₀.₄O₁.₇₁N₀.₁₉", "formula": "Zr21N6O61Si14", "method": "Quenched from the melt with the learned potential PET-MAD, which also gave the vibrations, and relaxed with its cell in r²SCAN (our DFT code). The gap with vibrations is from one snapshot, so its difference from the gap at rest is noisy. A gap is at Γ. It passes over one filled level for every 20 anions, and up to as many empty ones that are spread over fewer than ten atoms. The optical permittivity is from r²SCAN in VASP.", "check_against_measurements": {"summary": "Barriers for holes were compared with 18 photoemission values from three groups, mostly of simple oxides on GaN. A change of insulator within one group's values was 0.63 eV off, against 1.03 eV for predicting no change, but among the metal oxides alone it was hardly better than predicting no change. Barriers for electrons failed the same check (1.6 eV off, no better than no change), and oxynitrides, the interface's own dipole and the other properties are unchecked.", "properties": {"barrier for holes": {"bar": "missed, with an error in a change of 0.63 eV, where 0.5 was allowed and predicting no change gives 1.03", "least_change_taken_as_resolved": "0.65 eV"}}, "failed": {"barrier for electrons": "an error in a change of 1.63 eV, against a bar of 0.50 and 1.60 for predicting no change"}}, "known_limit": "Against 12 measured cases on GaN and SiC, ten of this method's conduction edges were within about 0.8 eV, as often high as low. MgO's was about 3 eV too low, and that of an oxide of Al and Ti 1.5 eV too high. So a change in the barrier for electrons between insulators was no better than predicting none.", "caveats": ["By our own rule, a cell is partly crystallised if its cations' strongest Bragg peak is over half a perfect crystal's. Glassy ones have 0.15 to 0.4 of it, and some lie between.", "The hybrid's gaps of these glasses can miss those of real films by about 2 eV either way. Silica's is 9.9 eV against a measured 8.9 (Afanas'ev and Stesmans, 2000), and MgO's barriers on GaN are 2.3 eV for holes and 0.1 for electrons, against a measured 1.2 and 2.8 (Supardan and colleagues, 2019)."], "quench_ps": 14.1, "partly_crystallised": false, "density_g_cm3": 4.146, "optical_permittivity_zz": 3.869, "gap_ev": {"r2scan": 4.12, "hse06": 5.148, "dielectric_dependent_pbe0": 5.992, "dielectric_dependent_pbe0_with_vibrations": 6.047}, "cations": {"Si": {"anions_around": 4.071, "median_bond_angstrom": 1.646}, "Zr": {"anions_around": 6.333, "median_bond_angstrom": 2.15}}, "largest_force_left_ev_angstrom": 0.035, "structure_from_learned_potential": {"lattice_angstrom": [[11.038, 0.0, 0.0], [0.0, 11.038, 0.0], [0.0, 0.0, 11.038]], "sites_fractional": [["O", 0.8802, 0.6328, 0.5614], ["O", 0.2199, 0.4471, 0.1832], ["Zr", 0.4528, 0.4816, 0.3246], ["O", 0.9665, 0.8474, 0.001], ["Zr", 0.7749, 0.4262, 0.79], ["O", 0.1545, 0.0117, 0.3271], ["N", 0.8567, 0.544, 0.3213], ["O", 0.6147, 0.897, 0.1293], ["O", 0.575, 0.7445, 0.5943], ["Zr", 0.943, 0.9571, 0.6675], ["Si", 0.8777, 0.5159, 0.4695], ["Si", 0.871, 0.6971, 0.6931], ["O", 0.6095, 0.4136, 0.6988], ["O", 0.3323, 0.8528, 0.7173], ["Si", 0.6365, 0.8525, 0.6753], ["O", 0.2947, 0.533, 0.9468], ["O", 0.4265, 0.656, 0.4545], ["Si", 0.3502, 0.9029, 0.1351], ["Zr", 0.4251, 0.2055, 0.0563], ["O", 0.6013, 0.1539, 0.0679], ["O", 0.2945, 0.4529, 0.419], ["O", 0.7372, 0.9793, 0.2822], ["O", 0.8374, 0.2295, 0.1031], ["O", 0.8503, 0.0473, 0.5238], ["Zr", 0.3386, 0.0504, 0.3524], ["O", 0.9137, 0.1387, 0.3116], ["Si", 0.9552, 0.1843, 0.1763], ["Zr", 0.9895, 0.6722, 0.923], ["O", 0.5411, 0.0616, 0.3435], ["O", 0.9942, 0.0644, 0.0934], ["O", 0.4406, 0.0739, 0.9214], ["O", 0.5398, 0.3916, 0.4637], ["N", 0.0505, 0.3033, 0.1979], ["O", 0.2784, 0.2249, 0.3037], ["Zr", 0.0265, 0.067, 0.441], ["Si", 0.345, 0.1744, 0.6464], ["O", 0.4686, 0.3283, 0.9278], ["Si", 0.022, 0.9839, 0.9669], ["Zr", 0.8336, 0.8831, 0.1529], ["Zr", 0.122, 0.8159, 0.355], ["Zr", 0.184, 0.4816, 0.5473], ["O", 0.1332, 0.6444, 0.2788], ["Zr", 0.2484, 0.6369, 0.1248], ["N", 0.6194, 0.6, 0.352], ["O", 0.7123, 0.2707, 0.3106], ["Zr", 0.6705, 0.3194, 0.1408], ["Zr", 0.8326, 0.1763, 0.9158], ["Si", 0.565, 0.7077, 0.4423], ["Zr", 0.3135, 0.9575, 0.8575], ["O", 0.398, 0.8611, 0.0035], ["O", 0.0093, 0.277, 0.9312], ["O", 0.7804, 0.4236, 0.5398], ["O", 0.477, 0.1369, 0.6972], ["O", 0.0196, 0.4692, 0.4521], ["O", 0.7747, 0.7173, 0.1715], ["O", 0.2984, 0.5782, 0.7148], ["O", 0.1669, 0.6728, 0.5234], ["O", 0.3517, 0.3225, 0.6446], ["N", 0.9657, 0.0479, 0.8358], ["O", 0.6622, 0.2152, 0.571], ["O", 0.2217, 0.3362, 0.8404], ["O", 0.1817, 0.7306, 0.9054], ["Zr", 0.6013, 0.9818, 0.9674], ["Si", 0.6411, 0.3682, 0.5599], ["O", 0.7839, 0.8218, 0.6712], ["Zr", 0.0796, 0.2254, 0.7569], ["O", 0.2438, 0.2613, 0.0655], ["O", 0.7343, 0.3453, 0.9389], ["O", 0.6929, 0.4968, 0.1457], ["O", 0.2311, 0.822, 0.1717], ["O", 0.2902, 0.8761, 0.4427], ["O", 0.4869, 0.3404, 0.1896], ["O", 0.6875, 0.1141, 0.804], ["O", 0.3995, 0.608, 0.197], ["O", 0.6056, 0.8363, 0.3885], ["O", 0.2521, 0.1178, 0.7481], ["O", 0.8757, 0.2829, 0.7524], ["O", 0.1662, 0.9806, 0.9523], ["O", 0.9884, 0.7793, 0.7356], ["O", 0.054, 0.1021, 0.6158], ["Si", 0.2199, 0.6065, 0.839], ["Zr", 0.7261, 0.1193, 0.3975], ["O", 0.5944, 0.8701, 0.8134], ["O", 0.0897, 0.5374, 0.8256], ["O", 0.3416, 0.0507, 0.1477], ["N", 0.0351, 0.5583, 0.064], ["Si", 0.7314, 0.5959, 0.2471], ["O", 0.6288, 0.9846, 0.6067], ["Zr", 0.3187, 0.7543, 0.5679], ["Si", 0.6173, 0.115, 0.6762], ["Zr", 0.0235, 0.5008, 0.2464], ["Si", 0.2056, 0.2984, 0.2049], ["N", 0.8414, 0.6041, 0.8106], ["O", 0.7808, 0.0018, 0.9967], ["O", 0.0337, 0.8958, 0.5085], ["O", 0.9693, 0.8615, 0.2703], ["Si", 0.5831, 0.9295, 0.2751], ["O", 0.1041, 0.3412, 0.6278], ["O", 0.3224, 0.1174, 0.5165], ["Zr", 0.3846, 0.4064, 0.8013], ["Zr", 0.1266, 0.3982, 0.9891], ["O", 0.434, 0.8868, 0.2567]]}, "structure_after_r2scan": {"lattice_angstrom": [[11.54, -0.162, 0.234], [-0.162, 10.711, 0.076], [0.234, 0.076, 10.925]], "sites_fractional": [["O", 0.8877, 0.6291, 0.559], ["O", 0.2092, 0.4506, 0.1829], ["Zr", 0.458, 0.4744, 0.3268], ["O", 0.9717, 0.8488, 0.9995], ["Zr", 0.7638, 0.4286, 0.7839], ["O", 0.1569, 0.017, 0.3418], ["N", 0.8504, 0.5491, 0.3174], ["O", 0.582, 0.8983, 0.1222], ["O", 0.6033, 0.7248, 0.596], ["Zr", 0.9381, 0.9663, 0.6638], ["Si", 0.8676, 0.5121, 0.4648], ["Si", 0.8757, 0.6977, 0.6908], ["O", 0.5991, 0.4143, 0.7004], ["O", 0.3604, 0.8654, 0.7115], ["Si", 0.6478, 0.8403, 0.6783], ["O", 0.2824, 0.5543, 0.9596], ["O", 0.4338, 0.6612, 0.4718], ["Si", 0.3431, 0.8946, 0.1519], ["Zr", 0.4252, 0.2017, 0.0521], ["O", 0.5966, 0.1594, 0.0573], ["O", 0.3003, 0.4584, 0.417], ["O", 0.7237, 0.9773, 0.2653], ["O", 0.8442, 0.2477, 0.0933], ["O", 0.8431, 0.0452, 0.5178], ["Zr", 0.3337, 0.0519, 0.3585], ["O", 0.8983, 0.1335, 0.2971], ["Si", 0.9491, 0.1906, 0.1663], ["Zr", 0.9928, 0.6729, 0.9131], ["O", 0.5401, 0.0666, 0.3354], ["O", 0.9868, 0.067, 0.0864], ["O", 0.4378, 0.0445, 0.9366], ["O", 0.5366, 0.3832, 0.4644], ["N", 0.0525, 0.2992, 0.1917], ["O", 0.2712, 0.2296, 0.3048], ["Zr", 0.0078, 0.0587, 0.4209], ["Si", 0.3666, 0.1593, 0.6557], ["O", 0.458, 0.3308, 0.9224], ["Si", 0.0274, 0.989, 0.9597], ["Zr", 0.8527, 0.8956, 0.1631], ["Zr", 0.1234, 0.8108, 0.3777], ["Zr", 0.1573, 0.4877, 0.5055], ["O", 0.1215, 0.629, 0.3031], ["Zr", 0.2577, 0.6372, 0.1391], ["N", 0.6165, 0.599, 0.3495], ["O", 0.7112, 0.2695, 0.3058], ["Zr", 0.6698, 0.3199, 0.1354], ["Zr", 0.8425, 0.1839, 0.9075], ["Si", 0.5696, 0.7052, 0.4485], ["Zr", 0.3081, 0.9337, 0.8703], ["O", 0.3572, 0.8201, 0.0249], ["O", 0.0202, 0.2808, 0.9131], ["O", 0.7644, 0.428, 0.5399], ["O", 0.4866, 0.1211, 0.7161], ["O", 0.9932, 0.4434, 0.4448], ["O", 0.7761, 0.7322, 0.1769], ["O", 0.3199, 0.595, 0.7263], ["O", 0.1653, 0.674, 0.5392], ["O", 0.3753, 0.3097, 0.6486], ["N", 0.9737, 0.0534, 0.8303], ["O", 0.6575, 0.2116, 0.5715], ["O", 0.2328, 0.3439, 0.8353], ["O", 0.1857, 0.7596, 0.8697], ["Zr", 0.6129, 0.9831, 0.9637], ["Si", 0.6312, 0.3663, 0.561], ["O", 0.7904, 0.8211, 0.6723], ["Zr", 0.1045, 0.2201, 0.7472], ["O", 0.2492, 0.2633, 0.0631], ["O", 0.7281, 0.3438, 0.9369], ["O", 0.6979, 0.5028, 0.14], ["O", 0.2237, 0.819, 0.2052], ["O", 0.2777, 0.8745, 0.4534], ["O", 0.4917, 0.3406, 0.1883], ["O", 0.6962, 0.1073, 0.8012], ["O", 0.3982, 0.6091, 0.2082], ["O", 0.5962, 0.8413, 0.3906], ["O", 0.2578, 0.1078, 0.7452], ["O", 0.8663, 0.2923, 0.7485], ["O", 0.1653, 0.9954, 0.9539], ["O", 0.985, 0.7853, 0.7336], ["O", 0.0458, 0.1166, 0.5958], ["Si", 0.2275, 0.6216, 0.8391], ["Zr", 0.718, 0.1127, 0.3927], ["O", 0.6061, 0.854, 0.8192], ["O", 0.1036, 0.546, 0.8265], ["O", 0.3369, 0.046, 0.153], ["N", 0.0317, 0.5602, 0.0593], ["Si", 0.7304, 0.6005, 0.2464], ["O", 0.6318, 0.9747, 0.6077], ["Zr", 0.3214, 0.7517, 0.5792], ["Si", 0.6203, 0.1059, 0.6804], ["Zr", 0.0099, 0.4993, 0.2354], ["Si", 0.2017, 0.2963, 0.2017], ["N", 0.8485, 0.6014, 0.8124], ["O", 0.7822, 0.0073, 0.0022], ["O", 0.0251, 0.8917, 0.5169], ["O", 0.972, 0.8834, 0.29], ["Si", 0.5711, 0.9297, 0.2707], ["O", 0.127, 0.358, 0.6289], ["O", 0.3592, 0.1085, 0.5212], ["Zr", 0.3926, 0.4155, 0.7873], ["Zr", 0.1337, 0.401, 0.9824], ["O", 0.4237, 0.8839, 0.2712]]}, "run_times": ["r²SCAN and HSE06 on the channel's crystal in our DFT code (8 atoms): 8 s on 16 vCPUs (Intel Xeon).", "melt, quench and vibrations of the glass with PET-MAD, 6 runs (102 atoms): 2,587 to 2,703 s each on 4 vCPUs (AMD EPYC).", "r²SCAN relaxation of the glass in our DFT code, 6 runs (102 atoms): 166 to 780 s each on 16 vCPUs (AMD EPYC, Intel Xeon).", "levels of the glass in our DFT code, once with HSE06 and twice with dielectric-dependent PBE0, 6 runs (102 atoms): 200 to 334 s each on 16 vCPUs (AMD EPYC, Intel Xeon).", "melt and quench of the insulator on the channel with PET-MAD, 10 runs (281 atoms): 1,147 to 3,173 s each on 16 vCPUs (AMD EPYC).", "r²SCAN relaxation of the stack in our DFT code, 10 runs (377 atoms): 172 to 759 s each on 16 vCPUs (AMD EPYC, Intel Xeon)."]}